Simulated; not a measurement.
{"formula": "YCrO4", "space_group": "I4_1/amd", "property": "the elastic constants, and the bulk, shear and Young's moduli", "method": {"name": "small strains, starting from the crystal as relaxed in MS2", "program": "VASP 6.6.1", "run_in": "MS2", "as_run": ["VASP strained the relaxed crystal, in MS2."], "in_general": "The cell is strained slightly along each independent direction, its atoms are relaxed, and the elastic constants are read from the stresses, in the ground state's own method and magnetic order. The moduli are Hill's means for a dense polycrystal at 0 K. They say how a perfect crystal gives at first, and nothing of when it yields or breaks. Our DFT code, VASP or ABINIT gives the forces and stresses, and our own scripts fit the constants to them. Outside our DFT code they also relax the atoms, and they correct VASP's stress for its cutoff.", "caveats": ["The ground state's runs didn't search the filling of the open d or f shell, so a state of lower energy, perhaps with a gap, may have been missed."]}, "notes": ["VASP strained the relaxed crystal, in MS2."], "caution": "Some of these results are doubtful; see the notes after them.", "structure": {"origin_choice": 2, "cell": {"a": 7.133, "c": 6.226}, "sites": [["Y", "4a", 0, 0.75, 0.125], ["Cr", "4b", 0, 0.25, 0.375], ["O", "16h", 0, 0.0661, 0.2023]], "relaxed_in": "MS2", "starting_structure": "a measured one from the Crystallography Open Database"}, "values": {"bulk_modulus_in_GPa": null, "shear_modulus_in_GPa": null, "Young's_modulus_in_GPa": null}, "notes_on_the_results": {"notes": ["Stiffness: no reliable result. A strained cell lies 4.2 meV per atom lower than it would if its stress were linear in the strain, so the stresses give no reliable elastic constants. That can happen where a strain lets an open shell's orbitals or spins settle into another state, or where the crystal is near an instability.", "A linear fit to the stresses all the same gives, in GPa, C₁₁ = 194, C₁₂ = 89.5, C₁₃ = 89.2, C₃₃ = 316, C₄₄ = 47.6, C₆₆ = 28.1 (atoms relaxed under strains of about 2%, x along a and y in the plane of a and b). Hill's mean of those gives a bulk modulus of 135 GPa and a shear modulus of 50.1 GPa. These numbers may be far off, and don't count as results."]}, "run_times": {"this_calculation": ["The learned potential PET-OMat, finite-difference Hessian to precondition DFT's relaxation, 5 runs (12 atoms): 11 to 13 s each on 4 vCPUs (AMD EPYC), summing to 59 s.", "VASP, MS2 relaxation in a fixed cell for the elastic constants, 5 runs (12 atoms, 10×10×10 k-mesh, spin-polarised): from 20 min (2 steps) to 3.7 h (5 steps) on 32 vCPUs (AMD EPYC), summing to 8.5 h.", "Together these used 271 vCPU-hours."]}}